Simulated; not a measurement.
{"formula": "Co3SnC", "space_group": "Pm-3m", "property": "relaxed structure and formation energy", "method": {"name": "r²SCAN", "program": "dft", "known_error": "On magnetic metals in our tests, it missed measured formation enthalpies by 0.08 eV per atom and volumes by 2% on average. Its competing phases and elements may have used one too. Put on one zero, their energies agreed within 0.13 meV per atom in nine of ten, but about one magnetic run in fifty ended in another state."}, "notes": ["A learned potential took the relaxation's first steps, and DFT finished it. No distortion of lower symmetry was looked for, except any that an order of spins or orbitals brings, so the crystal may be unstable against one.", "The values with spin–orbit coupling rest on a further run, with no atom moved and the spins started along c. All the others leave it out.", "The hull is built from a list of measured and predicted phases of these elements, in the same method. Most of those were relaxed by a learned potential and then loosely by DFT, which in a few left the potential's cell as it was.", "In our tests the cohesive energies of 22 transition metals missed by 0.4 eV per atom on average, and a compound carries its elements' errors in proportion.", "The states at the Fermi level are averaged over about 0.1 eV.", "Our list of phases has no other structure of this formula, so none was compared.", "r²SCAN puts the magnetic metals Cr, Fe and Co too low in energy beside many of their compounds, so one that has been made can seem unstable, most of all where that element is among its competing phases. In our tests, the formation energies of CoSb, Co₂P, Zr₂Co, HfCo₂, FeGe, FeSi and Cr₃Si lay about 0.1 to 0.2 eV per atom above measured ones, but those of Pt's alloys with Cr or Fe (CrPt₃, FePt, FePt₃ and Fe₃Pt) lay about as far below. r²SCAN puts grey tin, the reference for Sn, about 0.1 eV per atom too far below white tin, the metal (against the real difference in Mehl et al., arXiv:2010.07168). So a metal's formation energy can be about 0.1 eV too high for each Sn atom, as our fit to measured intermetallics also finds, with a wide scatter. That changes its energy above the hull only where elemental Sn is a competing phase.", "r²SCAN can give a metal moments that are too large, or that the real one lacks, and can choose the wrong order."], "values": {"formation_energy_eV_per_atom": 0.148, "energy_above_hull_meV_per_atom": 148, "cohesive_energy_eV_per_atom": 4.86, "band_gap_eV": 0.0, "states_at_fermi_level_per_eV_per_atom": 0.33, "unenhanced_sommerfeld_coefficient_mJ_per_K2_per_mol_of_atoms": 0.78, "density_g_per_cm3": 9.13, "volume_Å3_per_atom": 11.19, "magnetic_order": "ferromagnetic", "kind_of_order_is_decided_in_this_method": true, "net_moment_μB_per_formula_unit": 2.89, "formation_energy_with_spin_orbit_eV_per_atom": 0.149, "band_gap_with_spin_orbit_eV": 0.0, "states_at_fermi_level_with_spin_orbit_per_eV_per_atom": 0.33, "dimensions_of_bonding": 3, "is_polar": false, "nearest_neighbours_Å": {"Co–C": 1.91, "Co–Sn": 2.7}, "neighbours": {"Co": "2 C at 1.91 Å (180° apart), 8 Co at 2.70 Å and 4 Sn at 2.70 Å", "Sn": "12 Co at 2.70 Å [cuboctahedron]", "C": "6 Co at 1.91 Å [CCo₆ octahedron]"}, "shortest_distances_of_other_pairs_Å": {"Sn–Sn": 3.82}, "lowest_mixture_of_other_formulas": [{"formula": "Co", "share_of_atoms": 0.6}, {"formula": "C", "share_of_atoms": 0.2}, {"formula": "Sn", "share_of_atoms": 0.2}], "energy_above_that_mixture_meV_per_atom": 148}, "structure": {"cell": {"a": 3.825}, "sites": [["Co", "3c", 0, 0.5, 0.5], ["Sn", "1a", 0, 0, 0], ["C", "1b", 0.5, 0.5, 0.5]], "relaxed_in": "r²SCAN", "before_relaxation": {"source": "a calculated one from the Materials Project", "space_group": "Pm-3m", "cell": {"a": 3.847}, "sites": [["Co", "3c", 0, 0.5, 0.5], ["Sn", "1a", 0, 0, 0], ["C", "1b", 0.5, 0.5, 0.5]]}}, "notes_on_the_results": {"notes": ["The formation energy is relative to ferromagnetic fcc Co (lower in r²SCAN than its usual form), grey Sn and graphite.", "The relaxed crystal is itself among the listed phases, one from the Materials Project, and the Materials Project or the COD lists a sample in its space group."]}, "run_times": {"relaxation_and_ground_state": ["r²SCAN single point, 10 runs: from 5 s (5 atoms, 256 k-points, spin-polarised) to 27 s (10 atoms, 810 k-points, spin-polarised) on 4 vCPUs (AMD EPYC), summing to 1.9 min.", "r²SCAN single point, 2 runs (spin-polarised): 7 s (10 atoms, 9×9×9 k-mesh) and 9 s (20 atoms, 256 k-points, light settings) on 16 vCPUs (AMD EPYC).", "r²SCAN relaxation (5 atoms, 686 k-points, spin-polarised, 5 steps): 8 s on 4 vCPUs (AMD EPYC).", "r²SCAN relaxation, 3 runs (10 atoms, spin-polarised): from 11 s (384 k-points, 6 steps) to 19 s (384 k-points, 9 steps) on 16 vCPUs (AMD EPYC), summing to 41 s.", "r²SCAN single point with band energies (5 atoms, 1,458 k-points, bands at 140 k-points, spin-polarised): 13 s on 4 vCPUs (AMD EPYC).", "r²SCAN single point with density of states (5 atoms, 500 k-points, 4,000-point k-mesh for the density of states, spin-polarised): 9 s on 4 vCPUs (AMD EPYC).", "r²SCAN+SOC single point with density of states (5 atoms, 500 k-points, 4,000-point k-mesh for the density of states): 40 s on 16 vCPUs (AMD EPYC).", "Together these used 35 vCPU-minutes."]}}